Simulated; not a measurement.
{"material": "amorphous Al₄₅La₃₂Hf₂₃ oxide", "family": "amorphous high-κ oxides", "design": {"base": "Al", "second": "La", "second_percent": 32, "third": "Hf", "third_percent": 23, "fourth": null, "fourth_percent": 0, "nitrogen": 0}, "nominal_atomic_percent": {"Al": 17.21, "Hf": 8.8, "La": 12.24, "O": 61.76}, "method": "One cell of this glass, which learned potentials quenched from the melt and DFT then relaxed. One cell's values scatter about the glass's. Springs kept the hot anions from pairing. So fast a quench leaves more disorder than a real glass has, and the composition may really crystallise or unmix. VASP then calculated the cells in r²SCAN+rVV10 at one k-point, without spin. A cell counts as relaxed if no force is over 0.15 eV/Å. A learned potential proposes how the ions follow a strain or a field, and directions in which it slides are pinned. That can leave one cell's modulus a fifth too high. The moduli are Voigt's averages, an upper bound. Neighbours are counted within 1.32 times the cation's usual distance to its three nearest anions, and their means are over the cations. The mean bond length averages each kind of bond's median. The formation energy is from the elements' crystals and molecules, whose runs had their own cutoff and k-meshes, with no correction. The electrons' responses are plain r²SCAN's. The spectrum is of independent electrons on a finer mesh, with the empty bands raised by HSE06's shift. Tauc's line is fitted where α is 30,000 to 200,000 per cm, and no gap is given where it ends well below the cells' lowest transitions. The index is at 633 nm, from ε∞ in a finite field, with that spectrum's dispersion.", "check_against_measurements": {"summary": "Against measurements on dense films and bulk glasses of oxides and oxynitrides, this method's mean error, and its root-mean-square error in a change, were: density 1% low and 5% (45 cases); Young's modulus 18% low and 21% (29 cases); index 1% high and 3% (34 cases); dielectric constant κ 3% low and 37% (76 cases); Tauc gap 13% low and 23% (31 cases, and 1 with no value). Over amorphous materials of all sorts, they were 1% high and 2% for 50 bond lengths, and 1% high and 13% for 53 coordination numbers. No formation energy or thermal conductivity was compared.", "properties": {"density": {"bar": "met", "least_change_taken_as_resolved": "12%"}, "Young's modulus": {"bar": "missed, with an error in a change of 21% (23% among films), against a bar of 11% and 64% for predicting no change", "least_change_taken_as_resolved": "26%"}, "refractive index": {"bar": "missed, with an error in a change of 4.1% among films, against a bar of 3.5% and 19% for predicting no change", "least_change_taken_as_resolved": "7%"}, "dielectric constant κ": {"bar": "missed, with an error in a change of 37% (45% among films), against a bar of 15% and 90% for predicting no change", "least_change_taken_as_resolved": "57%"}, "Tauc gap": {"bar": "missed, with an error in a change of 23%, against a bar of 9% and 39% for predicting no change", "least_change_taken_as_resolved": "26%"}, "mean bond length": {"bar": "missed, with an error in a change of 2.7% among films, against a bar of 2% and 22% for predicting no change", "least_change_taken_as_resolved": "4%"}, "mean coordination number": {"bar": "missed, with an error in a change of 13% (15% among films), against a bar of 10% and 69% for predicting no change", "least_change_taken_as_resolved": "17%"}}}, "atoms_in_the_cell": {"Al": 17, "Hf": 9, "La": 13, "O": 63}, "density_g_per_cm3": 5.863, "youngs_modulus_gpa": 107.993, "mean_coordination": 5.667, "mean_bond_length_angstrom": 2.175, "formation_energy_ev_per_atom": -3.54, "bulk_modulus_gpa": 97.818, "shear_modulus_gpa": 41.031, "failures": [], "structure_from_the_learned_potential": {"cubic_cell_side_angstrom": 11.146, "positions_angstrom": {"Al": [[10.306, 4.03, 7.636], [0.869, 9.71, 8.086], [1.05, 2.641, 5.624], [3.992, 5.412, 2.555], [6.605, 0.583, 4.231], [6.796, 8.165, 7.372], [9.444, 6.492, 0.528], [5.116, 7.992, 10.096], [2.214, 2.479, 0.202], [7.773, 1.73, 6.868], [1.882, 10.836, 5.644], [1.947, 7.88, 10.144], [8.564, 0.58, 1.538], [9.194, 9.059, 2.654], [1.064, 6.829, 7.125], [7.489, 8.415, 0.743], [6.044, 5.664, 0.78]], "Hf": [[6.761, 4.526, 3.558], [3.624, 4.581, 6.072], [4.008, 10.418, 3.67], [10.282, 9.642, 0.109], [9.097, 2.36, 3.898], [6.069, 7.937, 3.794], [0.293, 5.071, 10.04], [6.959, 4.748, 7.7], [9.348, 7.948, 8.607]], "La": [[3.849, 8.025, 6.557], [7.225, 10.87, 9.731], [9.269, 6.427, 5.196], [0.959, 0.771, 2.401], [3.914, 4.506, 9.664], [11.031, 1.295, 9.155], [9.247, 10.372, 5.854], [4.922, 2.223, 1.825], [0.649, 4.455, 2.86], [1.284, 7.968, 3.453], [8.318, 3.222, 11.039], [3.364, 10.884, 10.468], [4.554, 1.149, 6.899]], "O": [[8.85, 4.522, 6.858], [7.795, 6.781, 7.861], [1.863, 10.357, 3.936], [6.868, 0.414, 6.005], [10.516, 9.743, 9.015], [7.105, 1.319, 0.711], [7.621, 8.097, 2.563], [8.311, 9.979, 1.299], [6.157, 8.315, 5.787], [2.206, 1.372, 5.75], [5.218, 6.316, 10.492], [8.292, 0.386, 3.457], [1.869, 11.023, 8.649], [1.292, 1.0, 0.027], [9.593, 8.76, 4.33], [6.943, 2.494, 3.828], [5.498, 6.406, 2.38], [0.255, 5.39, 7.969], [6.531, 2.945, 6.916], [6.028, 9.025, 0.014], [4.632, 4.483, 4.016], [10.319, 4.951, 0.706], [6.697, 4.181, 9.566], [2.18, 2.828, 1.904], [10.611, 10.205, 2.138], [8.826, 4.346, 3.822], [3.569, 0.056, 1.869], [4.414, 4.528, 1.061], [8.567, 8.761, 10.377], [1.875, 4.113, 5.139], [3.51, 8.561, 10.272], [5.144, 0.238, 8.942], [0.048, 2.361, 4.141], [7.673, 6.547, 0.467], [10.042, 3.603, 9.362], [10.155, 6.739, 10.037], [2.391, 6.014, 2.675], [2.717, 5.951, 7.188], [9.14, 1.64, 5.766], [1.942, 6.157, 10.352], [1.037, 9.024, 11.094], [3.549, 10.267, 5.902], [1.588, 3.533, 10.135], [10.997, 6.265, 3.837], [7.024, 6.206, 4.579], [6.028, 10.047, 3.638], [4.832, 1.064, 4.153], [5.301, 5.55, 6.949], [3.872, 2.196, 10.852], [1.675, 7.686, 5.65], [8.067, 9.348, 7.683], [6.905, 4.24, 1.566], [5.451, 8.344, 8.418], [1.6, 8.119, 8.36], [3.701, 3.27, 7.483], [0.138, 2.706, 7.113], [0.441, 10.326, 6.483], [9.572, 2.054, 1.92], [9.59, 0.429, 10.954], [10.486, 7.612, 7.014], [8.448, 1.257, 8.418], [4.031, 8.327, 3.874], [9.966, 7.891, 1.43]]}}, "structure_relaxed_by_dft": {"cubic_cell_side_angstrom": 11.138, "positions_angstrom": {"Al": [[10.29, 4.023, 7.617], [0.878, 9.695, 8.086], [1.053, 2.635, 5.62], [3.993, 5.401, 2.551], [6.603, 0.592, 4.237], [6.794, 8.179, 7.365], [9.437, 6.474, 0.525], [5.119, 7.977, 10.091], [2.192, 2.458, 0.209], [7.755, 1.764, 6.859], [1.884, 10.822, 5.65], [1.956, 7.846, 10.134], [8.554, 0.582, 1.537], [9.188, 9.04, 2.664], [1.066, 6.83, 7.114], [7.497, 8.413, 0.738], [6.046, 5.652, 0.772]], "Hf": [[6.776, 4.539, 3.544], [3.617, 4.565, 6.056], [4.008, 10.412, 3.682], [10.289, 9.634, 0.118], [9.079, 2.362, 3.887], [6.074, 7.947, 3.793], [0.283, 5.053, 10.019], [6.943, 4.78, 7.651], [9.348, 7.945, 8.608]], "La": [[3.861, 7.995, 6.553], [7.248, 10.862, 9.717], [9.255, 6.432, 5.205], [0.942, 0.776, 2.423], [3.898, 4.474, 9.665], [11.06, 1.297, 9.151], [9.23, 10.382, 5.894], [4.911, 2.225, 1.853], [0.622, 4.456, 2.859], [1.322, 7.964, 3.433], [8.293, 3.195, 10.998], [3.383, 10.863, 10.487], [4.545, 1.134, 6.916]], "O": [[8.837, 4.518, 6.834], [7.801, 6.789, 7.816], [1.863, 10.355, 3.942], [6.858, 0.427, 6.017], [10.516, 9.738, 9.017], [7.086, 1.318, 0.727], [7.609, 8.088, 2.547], [8.333, 9.973, 1.305], [6.17, 8.339, 5.779], [2.218, 1.37, 5.728], [5.213, 6.297, 10.477], [8.278, 0.401, 3.451], [1.892, 11.003, 8.652], [1.288, 0.963, 0.049], [9.491, 8.77, 4.367], [6.928, 2.504, 3.817], [5.509, 6.387, 2.385], [0.248, 5.387, 7.944], [6.512, 2.981, 6.855], [6.033, 9.024, 0.004], [4.626, 4.468, 4.005], [10.321, 4.938, 0.699], [6.698, 4.174, 9.513], [2.153, 2.84, 1.903], [10.634, 10.157, 2.17], [8.828, 4.356, 3.806], [3.568, 0.067, 1.881], [4.424, 4.522, 1.06], [8.579, 8.755, 10.376], [1.859, 4.116, 5.136], [3.511, 8.536, 10.298], [5.152, 0.248, 8.955], [0.041, 2.36, 4.146], [7.667, 6.544, 0.461], [10.019, 3.607, 9.338], [10.137, 6.718, 10.022], [2.389, 6.001, 2.653], [2.707, 5.945, 7.157], [9.12, 1.659, 5.758], [1.953, 6.116, 10.304], [1.028, 8.959, 11.097], [3.55, 10.253, 5.905], [1.539, 3.478, 10.118], [10.99, 6.291, 3.844], [7.013, 6.207, 4.593], [6.033, 10.053, 3.644], [4.833, 1.067, 4.161], [5.273, 5.577, 6.906], [3.851, 2.197, 10.851], [1.678, 7.727, 5.655], [8.057, 9.358, 7.708], [6.913, 4.231, 1.547], [5.444, 8.328, 8.412], [1.607, 8.105, 8.362], [3.696, 3.263, 7.483], [0.142, 2.698, 7.108], [0.434, 10.352, 6.501], [9.593, 2.037, 1.925], [9.581, 0.438, 10.951], [10.489, 7.624, 7.014], [8.433, 1.284, 8.412], [4.031, 8.317, 3.855], [9.946, 7.877, 1.428]]}}, "run_times": ["melt and quench on the learned potential PET-MAD-S 1.6 (with VASP's single points, to correct its pressure), 6 runs (102 atoms): 7,310 to 8,682 s each on 4 vCPUs (AMD EPYC).", "r²SCAN+rVV10 relaxation in VASP, 6 runs (102 atoms): 322 to 1,384 s each on 16 vCPUs (AMD EPYC, Intel Xeon).", "r²SCAN response to a field in VASP, 4 runs (102 atoms): 1,237 to 2,569 s each on 16 vCPUs (AMD EPYC, Intel Xeon).", "r²SCAN+rVV10 force constants in VASP, 4 runs (102 atoms): 1,139 to 2,173 s each on 16 vCPUs (AMD EPYC).", "r²SCAN+rVV10 elastic constants in VASP, 6 runs (102 atoms): 1,082 to 4,546 s each on 16 vCPUs (AMD EPYC).", "HSE06 levels in VASP, 4 runs (102 atoms): 302 to 428 s each on 16 vCPUs (AMD EPYC, Intel Xeon).", "r²SCAN optical spectrum in VASP, 4 runs (102 atoms): 592 to 1,239 s each on 16 vCPUs (AMD EPYC)."]}